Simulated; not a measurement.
{"formula": "LaCO", "space_group": "C2/m", "property": "thermal expansion", "method": {"name": "the quasi-harmonic approximation to first order (Grüneisen's relation), by finite displacements in r²SCAN", "program": "The DFT code for the forces and stresses, with our own scripts for the phonons and their sums", "known_error": "In our test of r²SCAN on 31 insulators without moments, mostly simple and all bonded in three dimensions, which left out unsettled results, the mean coefficient near 300 K was typically 9% from the measured one, and nine in ten were within 20%."}, "notes": ["Wavevectors q are in the reciprocal axes of the conventional cell.", "The remaining notes are on the crystal's structure and ground state.", "The gap in r²SCAN is typically 20 to 30% too narrow, by our tests."], "structure": {"cell": {"a": 7.087, "b": 4.003, "c": 7.351, "beta": 95.47}, "sites": [["La", "4i", 0.184, 0, 0.2077], ["C", "4i", 0.4594, 0, 0.5718], ["O", "4i", 0.1524, 0, 0.8794]], "relaxed_in": "r²SCAN", "starting_structure": "a calculated one from the Materials Project"}, "values": {"mean_linear_expansion_at_300_K_1e-6_per_K": null}, "ground_state": {"method": "r²SCAN", "program": "dft", "energy_above_hull_meV_per_atom": 34, "magnetic_order": "none"}, "notes_on_the_results": {"notes": ["The expansion isn't settled, since its modes vary too much over the zone: a set of wavevectors and a finer one give mean linear coefficients of 8.8 and 7.9 × 10⁻⁶/K, and differ by up to 6.0 in one direction. The numbers that follow may be far off, and aren't counted as results. The phonons are frozen waves at 5 special wavevectors, in supercells of up to 24 atoms, with the crystal pulled and pushed by up to 0.8%. As a check, a set that samples the zone more coarsely (one special wavevector, in a supercell of 24 atoms) gives a mean coefficient of 8.8 × 10⁻⁶/K and a mean Grüneisen parameter of 1.17, both at 300 K. In one direction the two sets' coefficients differ by up to 6.0 × 10⁻⁶/K. Both sets were chosen by the learned potentials PET-MAD and PET-OMat, which give 5.8 and 9.8 × 10⁻⁶/K for the mean coefficient at 300 K, on structures that the potentials relaxed and DFT didn't.", "At 300 K the mean linear coefficient is 7.9 × 10⁻⁶/K: 8.1 along a, 11.6 along b and 2.6 along c. The mean coefficient is 6.8 at 200 K, 8.4 at 400 K, 8.6 at 500 K, 8.9 at 700 K and 9.0 at 1000 K, and averages 8.7 from 300 to 1000 K. By 1300 K its length in one direction has changed by over 1.7%, beyond which this first-order theory isn't trusted. At face value, and if the crystal stays solid, it gives 9.1 at 1300 K. The modes and the stiffness are kept as at 0 K, so above 300 K a real crystal's coefficient usually rises further than these do. At 100 K these wavevectors give 3.6, which may be far off, since they stand poorly for the lowest modes.", "At 300 K the coefficient is the mean Grüneisen parameter, 1.05, times the heat capacity, 1.98 J/(K cm³), over three times the bulk modulus, 87.1 GPa by Reuss's bound, all at the volume that zero-point motion gives at 0 K. The first two multiply to the thermal pressure coefficient, by which the pressure rises at fixed volume: 2.07 MPa/K. The full quasi-harmonic approximation, which lets the crystal soften as it swells, gives 8.4 × 10⁻⁶/K, and in insulators tends to overshoot. Here the full approximation takes each frequency as a straight line in the strain. In our test on seven cubic crystals, a fifth to a third of its rise over the first-order value came from that simplification.", "The lowest third of the modes, at 123 cm⁻¹ on average and with 89% of their kinetic energy on La, have a Grüneisen parameter of 0.63, and add 1.9 × 10⁻⁶/K to the mean coefficient. For the middle third (241 cm⁻¹, 66% on C) those are 1.66 and 4.5, and for the highest (645 cm⁻¹, 70% on O) 0.81 and 1.5. In the coarser set of wavevectors the parameters differ from these by up to 0.33, and the frequencies by up to 13%. Modes with a negative Grüneisen parameter cancel 10% of what the rest adds. In the coarser set that share is 0%.", "In so low a symmetry the expansion's principal directions needn't be the cell's axes. The three principal coefficients are −2.3, 11.6 and 14.5 × 10⁻⁶/K at 300 K. The lowest lies at 52° to a, 90° to b and 33° to c, and the highest at 38° to a, 90° to b and 57° to c. At that rate β changes by −0.91° for each 1000 K.", "Zero-point motion changes the static crystal's volume by +0.56%, and warming to 300 K by a further +0.42%, which makes 17.47 Å³ per atom. That takes the bulk modulus from the static crystal's 89.1 GPa to 85.4. The heat capacity at 300 K is 20.7 J/(K·mol of atoms) at constant volume, and 20.9 at constant pressure.", "The calculated modes' frequencies follow, in cm⁻¹ at the volume of 0 K, with each one's Grüneisen parameter under an even pressure in brackets. At q = (0, 0, 1/2), which stands for 12.5% of the zone: 20 (−14), 45 (5.62), 85 (1.13), 86 (0.33), 89 (0.64), 155 (0.85), 206 (1.67), 221 (2.54), 226 (2.20), 255 (1.34), 300 (1.24), 314 (1.04), 338 (1.55), 348 (1.10), 360 (1.16), 384 (0.58), 526 (0.38), 1917 (0.27). At q = (1, 0, 1/2), which stands for 12.5% of the zone: 92 (0.06), 102 (0.45), 117 (0.74), 125 (1.23), 182 (1.81), 193 (0.41), 214 (0.77), 233 (2.33), 238 (2.24), 242 (1.92), 247 (0.75), 250 (2.02), 319 (0.83), 321 (0.28), 350 (0.96), 453 (0.85), 490 (0.72), 1919 (0.28). At q = (1/4, 1/4, −1/2), which stands for 25.0% of the zone: 71 (1.07), 77 (−0.08), 102 (1.09), 107 (1.09), 155 (1.19), 168 (0.78), 220 (2.21), 226 (1.37), 232 (2.31), 236 (2.29), 249 (0.56), 285 (1.37), 327 (0.97), 351 (0.78), 359 (1.05), 446 (0.79), 494 (0.58), 1918 (0.27). At q = (3/4, 1/4, −1/2), which stands for 25.0% of the zone: 97 (0.10), 114 (0.95), 121 (0.74), 137 (1.45), 178 (0.86), 185 (1.25), 212 (1.68), 220 (1.37), 237 (1.38), 241 (2.11), 249 (2.21), 267 (1.44), 296 (0.87), 327 (0.54), 369 (0.84), 463 (0.77), 478 (0.71), 1918 (0.27). At q = (1/2, 1/2, 1/2), which stands for 25.0% of the zone: 93 (0.20), 98 (0.17), 118 (0.01), 126 (1.55), 177 (1.89), 193 (1.50), 214 (0.86), 229 (1.87), 239 (2.33), 246 (0.27), 248 (2.25), 266 (2.23), 313 (0.60), 326 (0.59), 361 (1.03), 452 (0.74), 484 (0.66), 1918 (0.27).", "In DFT the crystal has no imaginary mode at the wavevectors that were calculated for these numbers, near the volume that zero-point motion gives it. It is stable throughout the zone in the learned potentials PET-MAD and PET-OMat, on structures that the potentials relaxed and DFT didn't. Left out are defects, melting and other changes of phase, and any anharmonicity beyond the modes' shift with strain.", "A separate calculation of its harmonic spectrum, by frozen waves, found no imaginary mode at its own wavevectors."]}, "run_times": {"this_property": ["The learned potential PET-MAD, relaxation, and quasi-harmonic phonons in supercells (6-atom unit cell): 3.8 min on 4 vCPUs (AMD EPYC).", "The learned potential PET-OMat, relaxation, and quasi-harmonic phonons in supercells (6-atom unit cell): 3.8 min on 4 vCPUs (AMD EPYC).", "r²SCAN single point, 212 runs: from 11 s (6 atoms, 240 k-points) to 64 s (12 atoms, 84 k-points, 536 eV cutoff) on 4 vCPUs (Intel Xeon), summing to 1.8 h.", "r²SCAN single point, 184 runs (24 atoms): from 10 s to 40 s (both of those: 36 k-points) on 16 vCPUs, summing to 69 min.", "Together these used 26 vCPU-hours."]}}